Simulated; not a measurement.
{"series": "The hops that limit the travel of guests with a vacancy of Al in wurtzite AlN, at the charge -4", "what_changes": "the guest", "about": "These values are gathered from the members' own records, and the series may have further members that aren't given here. A pair of members is compared in the methods that have both. The methods disagree on it if two put it in opposite orders, each by more than any stated margin, and it's otherwise too close to tell if one is within that margin. Signs are counted likewise. A percentage is null where the mean size is within the margin. Agreement between methods doesn't show that they're right.", "quantities": [{"quantity": "the migration volume, in Å³", "methods_and_checks": ["Plane-wave PAW DFT, from supercells' stresses, with each method on its own lattice. This kind missed its check against measurements. The main methods missed five measured migration volumes, all small, by 93% of their mean size on average. Only one was in a host with a gap, germanium, where r²SCAN has the right sign but over twice the size. No saddle's anisotropy was checked. A migration volume can depend on the supercell's size, mostly in oxides and Ge. In r²SCAN a larger supercell changed 13 of 77 migration volumes by over 10% and 0.5 Å³, with a median of 19% among those. Ten of them were among the 32 in oxides, and two among the five in Ge."], "members": [{"member": "Be on a site of Al paired with a vacancy of Al", "note": "The atom that moves most is Al. The guest and the vacancy have formal charges of one sign, so the pair may not stay together. In the search this pair lay above its separated parts at every Fermi level, so it isn't bound, and would last only while they can't move.", "r²SCAN": 0.0, "HSE06": -0.2, "PBEsol": -0.4}, {"member": "Ca on a site of Al paired with a vacancy of Al", "note": "The atom that moves most is Al. The guest and the vacancy have formal charges of one sign, so the pair may not stay together. In the search this pair lay above its separated parts at every Fermi level, so it isn't bound, and would last only while they can't move.", "r²SCAN": -1.4, "HSE06": -1.4, "PBEsol": -1.2}, {"member": "Mg on a site of Al paired with a vacancy of Al", "note": "The atom that moves most is Al. The guest and the vacancy have formal charges of one sign, so the pair may not stay together. In the search this pair lay above its separated parts at every Fermi level, so it isn't bound, and would last only while they can't move.", "r²SCAN": -2.1, "HSE06": -2.2, "PBEsol": -2.0}, {"member": "Zn on a site of Al paired with a vacancy of Al", "note": "The atom that moves most is Al. The guest and the vacancy have formal charges of one sign, so the pair may not stay together. In the search this pair lay above its separated parts at every Fermi level, so it isn't bound, and would last only while they can't move.", "r²SCAN": -1.8, "HSE06": -1.9, "PBEsol": -1.7}], "agreement": {"margin": 0.7, "all methods": {"on_each_member's_sign": {"agree": 3, "disagree": 0, "too_close_to_tell": 1}, "on_each_pair's_order": {"agree": 3, "disagree": 0, "too_close_to_tell": 3}}, "HSE06 against r²SCAN": {"on_each_member's_sign": {"agree": 3, "disagree": 0, "too_close_to_tell": 1}, "on_each_pair's_order": {"agree": 3, "disagree": 0, "too_close_to_tell": 3}, "mean_difference": -0.1, "mean_absolute_difference_as_percent_of_the_mean_size": 7.5, "mean_absolute_difference_in_changes_between_members_as_percent_of_their_mean_size": 9.0}, "PBEsol against r²SCAN": {"on_each_member's_sign": {"agree": 3, "disagree": 0, "too_close_to_tell": 1}, "on_each_pair's_order": {"agree": 3, "disagree": 0, "too_close_to_tell": 3}, "mean_difference": 0.0, "mean_absolute_difference_as_percent_of_the_mean_size": 15.1, "mean_absolute_difference_in_changes_between_members_as_percent_of_their_mean_size": 26.9}}}]}